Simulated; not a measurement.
{"formula": "YScSb", "space_group": "I4/mmm", "property": "plasma frequency and Fermi velocity", "method": {"name": "r²SCAN+rVV10", "program": "The DFT code and BoltzTraP2 26.3.1", "known_error": "In our tests on 28 metals, its plasma frequencies missed the measured ones by 13% in the median and were mostly too high, most of all in the magnets Fe and FeSn, at 1.7 and 2.6 times the measured."}, "notes": ["BoltzTraP2 interpolated the bands from 157 irreducible k-points. The sums over the Fermi surface are at 300 K, without spin–orbit coupling. The plasma frequency is Drude's, unscreened. All electrons are taken to have one mean free path λ, which isn't calculated. Correlations that make electrons heavier are left out.", "These are the figures of the magnetic order that is given, and can change much with that order.", "The remaining notes are on the crystal's structure and ground state.", "r²SCAN+rVV10 can give a metal moments that are too large, or that the real one lacks, and can choose the wrong order."], "caution": "The crystal's structure or ground state is in some doubt; see the notes after the results.", "values": {"plasma_frequency_eV": 2.81, "rms_fermi_velocity_1e5_m_per_s": 3.03, "resistivity_times_mean_free_path_1e-16_ohm_m2": 20.3, "lowest_plasma_frequency_eV": 2.19, "highest_plasma_frequency_eV": 3.07, "resistivity_times_mean_free_path_along_best_axis_1e-16_ohm_m2": 16.8, "resistivity_times_mean_free_path_along_worst_axis_1e-16_ohm_m2": 35.3, "spin_polarisation_of_current_percent": 22}, "structure": {"cell": {"a": 4.335, "c": 16.368}, "sites": [["Y", "4e", 0, 0, 0.1766], ["Sc", "4c", 0, 0.5, 0], ["Sb", "4e", 0, 0, 0.3689]], "relaxed_in": "r²SCAN+rVV10", "starting_structure": "a calculated one from the Open Quantum Materials Database"}, "ground_state": {"method": "r²SCAN+rVV10", "program": "dft", "energy_above_hull_meV_per_atom": 22, "magnetic_order": "ferromagnetic"}, "notes_on_the_results": {"notes": ["The plasma frequency is 3.07 eV in the ab plane and 2.19 along c, with a root mean square of 2.81.", "The resistivity times λ is 16.8 × 10⁻¹⁶ Ω m² in the ab plane and 35.3 along c, with a harmonic mean of 20.3.", "The mean plasma frequency is 2.19 eV for the majority spin and 1.75 eV for the minority spin, which add in squares. In these sums the two spins have 0.41 and 0.43 states per eV and atom, with root-mean-square velocities of 3.40 and 2.64 × 10⁵ m/s. With one relaxation time, the current's spin polarisation is 22%, in favour of the majority spin.", "The remaining notes are on the crystal's structure and ground state.", "The crystal lies 22 meV per atom above another structure of this formula, one built by analogy with a form of TbScSb, in space group P4/nmm."]}, "run_times": {"this_property": ["r²SCAN+rVV10 single point with band energies, 3 runs (6 atoms, 576 k-points, spin-polarised): from 10 s (bands at 157 k-points) to 21 s (bands at 320 k-points) on 16 vCPUs, summing to 42 s.", "BoltzTraP2, band interpolation and Boltzmann transport, 2 runs (6 atoms, 9 bands): 4 s (60 irreducible k-points) and 6 s (157 irreducible k-points) on 4 vCPUs (Intel Xeon).", "Together these used 12 vCPU-minutes."]}}